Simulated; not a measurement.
{"formula": "Y5ScAg4", "space_group": "P4/mmm", "property": "magnetic moments under pressure", "method": {"name": "r²SCAN, from cells of slightly less and more volume with the shape and atoms relaxed, at 0 K", "program": "dft", "known_error": "In our tests of r²SCAN on three strongly magnetic metals, the net moment's fall with pressure was within 12% of the measured one in two of them, but three times too small in YFe₂, and in 29 crystals whose d ln m/d ln V was 1 or more, another meta-GGA found no magnetic order in half, and typically differed by a factor of two in the rest."}, "notes": ["The remaining notes are on the crystal's structure and ground state.", "r²SCAN can give a metal moments that are too large, or that the real one lacks, and can choose the wrong order."], "structure": {"cell": {"a": 3.596, "c": 19.387}, "sites": [["Y", "1a", 0, 0, 0], ["Y", "2g", 0, 0, 0.1889], ["Y", "2g", 0, 0, 0.3781], ["Sc", "1d", 0.5, 0.5, 0.5], ["Ag", "2h", 0.5, 0.5, 0.0936], ["Ag", "2h", 0.5, 0.5, 0.2852]], "relaxed_in": "r²SCAN", "starting_structure": "a calculated one from the Alexandria database"}, "values": {"log_moment_slope_with_log_volume": -0.04, "hydrostatic_bulk_modulus_GPa": 64.0}, "ground_state": {"method": "r²SCAN", "program": "dft", "energy_above_hull_meV_per_atom": 24, "magnetic_order": "antiferromagnetic"}, "notes_on_the_results": {"notes": ["With 2% less and more volume (steps of 0.02 in ln V), and the shape and atoms relaxed, in the same magnetic order, the pressure changes by +1.33 and −1.23 GPa, which is a bulk modulus of 64.0 GPa. Each 1% of volume changes a by 0.34% and c by 0.32%.", "The integral of the spin density's size, which is 0.23 μB per atom, changes by +0.09% when squeezed and by −0.06% when stretched, so d ln m/d ln V is −0.04."]}, "run_times": {"this_property": ["r²SCAN relaxation in a fixed cell, 5 runs (20 atoms, 196 k-points, spin-polarised): from 65 s (1 step) to 2.6 min (3 steps) on 16 vCPUs (AMD EPYC), summing to 9.0 min."]}}